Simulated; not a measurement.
{"material": "amorphous SiO₂/largely crystalline HfO₂ with an oxide layer of 50% B and 50% V", "family": "dipole layers between amorphous silica and largely crystalline hafnia", "design": {"dopant": "B", "codopant": "V", "share": 50}, "added_cations_1e14_per_cm2": {"B": 3.63, "V": 3.63}, "method": "Learned potentials made this structure. NEP89 quenched the two films, and PET-MAD relaxed them, and then, with every mass set to 25 u, melted the middle of the stack at 5000 K, held it at 3200 K for 4.5 ps, cooled it to 1400 K in 9 ps and then to 100 K, and relaxed it. r²SCAN at 500 eV (PAW, Γ point, dipole correction) then relaxed it for up to 12 steps, towards 0.12 eV/Å. Atoms tagged 0 stayed where the potentials put them, and those tagged 2 moved as one body. The undoped stacks' and crystalline oxides' values were calculated beforehand in the DFT code, with the same PAW files. A threshold shift is the vacuum step of a blank, which is the same stack with a layer of HfO₂, less this stack's.", "check_against_measurements": "This method missed its check: for six elements, differences between mean shifts were 0.32 V off, where 0.25 was allowed and predicting no change gives 0.44. That supports a large change's direction, and not its size. The other quantities are unchecked. No measured shift was compared for B. No measured shift was compared for V.", "limits": "There is no silicon channel, gate metal or fixed charge, and the layer was put at the interface by hand. The potentials have no explicit long-range electrostatics. PET-MAD's energies favour large dipoles more than r²SCAN's do, so it probably exaggerates differences between layers. The slab's free faces can set its gap. The melt's height is fixed by an assumed volume for each oxide, which the added thickness mostly repeats.", "note": "This is one small glass. Its step scatters from glass to glass by 0.6 to 1.2 V, depending on the layer, so only the mean of many is a prediction. A state's shares are as the DFT code divides it among the atoms, and another division would give other shares.", "zero_of_the_shifts": "The blank only adds HfO₂ to HfO₂, which should shift nothing, yet its vacuum step lies 0.26 ± 0.05 V from that of the stack with no layer, for an unknown cause. So the zero of these shifts is unsure by about that much, and those from the blank were mostly more negative than the measured ones. This layer's mean shift is negative from the blank and positive from the stack with no layer, so the calculation doesn't show which way it moves a threshold.", "threshold_shift_of_all_cells_V": {"mean": -0.164, "standard_error": 0.074, "cells": 119, "mean_from_the_stack_with_no_layer": 0.111}, "r2SCAN": {"vacuum_step_hafnia_less_silica_eV": -1.472, "slab_gap_eV": 2.796, "highest_filled_state_shares": {"O": 0.96, "Si": 0.0, "Hf": 0.04, "V": 0.0, "B": 0.0}, "lowest_empty_state_shares": {"O": 0.27, "Si": 0.01, "Hf": 0.04, "V": 0.69, "B": 0.0}, "threshold_shift_V": -0.146, "largest_force_left_eV_per_angstrom": 0.087, "dopants": {"B": {"effective_coordination_number": 2.96, "oxygen_bond_angstrom": 1.37, "share_of_its_oxygens_on_Si": 0.18, "share_of_its_oxygens_on_Hf": 0.73}, "V": {"effective_coordination_number": 3.47, "oxygen_bond_angstrom": 1.688, "share_of_its_oxygens_on_Si": 0.38, "share_of_its_oxygens_on_Hf": 0.5}}, "Si_O_Si_bridges": 43, "oxygens_on_one_Si": 10, "O_O_bonds": 0}, "structure_from_the_learned_potentials": {"cell_angstrom": [10.5, 10.5, 29.0], "elements": "O O O O Si O Si O O O O O Si O O Si Si Si O Si Si O O O Si O Si O O Si O O O Si O O O O O Si Si O O Si O O O O O Si Si O O O O O O Si Si O Si O O O Si Si O O Si O O Si O O Hf Hf O O O O O O O O O Hf Hf O Hf O Hf Hf Hf Hf O O Hf O Hf O O O O O O O O Hf Hf O Hf Hf Hf O O O Hf O O O O O O Hf O Hf O O O O O O Hf Hf O O O Hf O O O O Hf Hf O O V O O O O B V V O B O O B O O V O O B O O O", "tags": "101100001101111010111001000011101101111100010001011101000000111001010010112112121122211212111222212212111212222211222221211211111212212111122212111111111111111111111111", "positions_angstrom": [[2.22, 6.822, 10.201], [8.443, 6.073, 7.631], [5.902, 4.828, 12.018], [5.346, 10.331, 11.818], [9.724, 2.888, 8.113], [2.887, 0.908, 7.817], [4.263, 3.494, 6.785], [10.034, 6.24, 5.621], [0.672, 9.287, 9.981], [5.077, 2.347, 12.43], [4.219, 4.968, 6.118], [6.926, 7.247, 11.726], [3.515, 1.812, 9.044], [7.606, 5.371, 9.976], [10.013, 6.492, 10.018], [7.697, 0.242, 5.642], [2.421, 3.722, 10.961], [8.454, 5.959, 5.998], [7.181, 1.424, 10.839], [5.66, 3.685, 13.123], [6.39, 5.966, 10.923], [3.634, 6.554, 7.98], [2.22, 6.694, 5.816], [0.928, 9.635, 12.602], [1.938, 1.7, 6.731], [7.77, 4.581, 5.408], [6.352, 8.117, 5.902], [4.83, 7.526, 5.758], [8.932, 3.023, 11.829], [5.992, 0.399, 10.457], [1.028, 4.521, 10.838], [3.028, 2.708, 6.029], [8.906, 8.792, 8.746], [8.989, 5.595, 9.098], [8.655, 2.882, 6.925], [9.173, 1.97, 9.292], [4.663, 3.869, 14.474], [5.916, 3.506, 18.226], [2.503, 2.251, 10.258], [8.756, 1.758, 10.821], [7.491, 9.409, 8.285], [9.236, 10.458, 5.199], [0.541, 7.594, 7.716], [10.398, 9.662, 11.381], [6.641, 9.567, 5.17], [3.904, 3.24, 8.377], [10.012, 4.357, 8.747], [6.65, 9.72, 9.608], [6.643, 8.289, 7.485], [3.612, 6.172, 9.594], [0.872, 6.143, 10.868], [3.336, 0.525, 13.389], [7.672, 0.173, 7.276], [9.193, 8.623, 11.544], [0.144, 10.117, 7.484], [0.609, 8.67, 5.315], [5.844, 3.1, 6.614], [0.024, 8.908, 8.564], [0.727, 7.261, 6.116], [7.322, 1.73, 5.09], [8.179, 7.842, 12.523], [3.523, 4.686, 10.282], [5.121, 6.549, 10.085], [1.306, 0.767, 5.559], [0.179, 10.134, 5.853], [4.879, 0.811, 13.025], [0.671, 2.4, 7.532], [8.995, 6.571, 13.13], [3.73, 6.478, 6.382], [7.495, 7.1, 5.356], [4.828, 1.082, 9.58], [7.357, 3.101, 5.997], [10.175, 5.674, 20.236], [6.471, 8.998, 16.148], [7.483, 7.194, 23.482], [0.221, 3.875, 19.539], [2.581, 0.98, 19.12], [8.63, 1.944, 23.91], [3.16, 8.324, 13.406], [8.957, 3.695, 22.097], [1.638, 7.137, 17.316], [0.28, 10.086, 17.847], [3.38, 5.44, 23.907], [0.983, 3.691, 21.904], [0.944, 8.943, 23.862], [0.894, 0.252, 19.738], [6.409, 10.398, 19.817], [8.632, 8.942, 23.91], [6.864, 3.246, 19.908], [6.231, 3.696, 21.897], [0.373, 8.272, 16.286], [5.98, 3.157, 16.207], [1.954, 5.263, 17.104], [7.483, 3.694, 23.483], [3.386, 8.947, 23.906], [6.19, 8.945, 23.851], [4.822, 8.946, 22.376], [8.207, 3.42, 16.554], [10.074, 8.944, 22.388], [3.385, 1.944, 23.906], [5.599, 10.167, 18.026], [3.702, 3.694, 22.089], [4.292, 2.285, 16.791], [4.977, 8.917, 20.327], [10.335, 8.995, 20.243], [3.706, 7.194, 22.097], [9.864, 3.767, 14.298], [4.822, 1.946, 22.376], [7.486, 0.192, 23.483], [0.941, 1.945, 23.864], [10.074, 1.945, 22.389], [2.236, 3.692, 23.486], [3.781, 2.487, 18.652], [7.557, 6.142, 19.17], [8.955, 7.197, 22.091], [6.186, 5.445, 23.854], [2.236, 7.194, 23.487], [6.232, 7.192, 21.895], [0.985, 7.197, 21.903], [5.041, 5.473, 20.282], [3.706, 0.197, 22.09], [10.455, 1.93, 20.163], [6.685, 5.367, 16.418], [2.24, 0.193, 23.488], [2.18, 2.386, 15.007], [5.878, 7.154, 19.814], [4.749, 6.874, 15.14], [7.612, 1.473, 19.78], [5.06, 1.937, 20.184], [0.938, 5.448, 23.855], [5.364, 7.76, 17.8], [8.628, 5.447, 23.906], [4.819, 5.443, 22.378], [7.456, 10.269, 14.963], [6.19, 1.947, 23.85], [5.823, 0.717, 14.31], [9.402, 7.162, 17.635], [9.197, 7.47, 19.592], [1.672, 9.459, 15.357], [8.958, 0.194, 22.097], [0.984, 0.193, 21.907], [6.233, 0.193, 21.897], [8.501, 5.185, 17.589], [10.07, 5.447, 22.382], [7.199, 1.415, 16.446], [8.72, 1.315, 14.124], [2.774, 3.661, 14.312], [2.616, 3.597, 12.574], [0.139, 7.155, 14.701], [7.727, 8.892, 13.638], [0.042, 4.669, 17.625], [10.329, 6.74, 13.437], [5.214, 6.374, 16.55], [8.719, 2.919, 13.596], [0.764, 6.595, 12.433], [9.83, 0.161, 17.041], [6.992, 3.475, 14.063], [2.21, 3.863, 18.749], [8.362, 2.084, 16.748], [9.505, 1.487, 17.194], [2.067, 4.987, 15.147], [2.304, 9.599, 13.724], [7.56, 8.704, 19.738], [9.748, 0.623, 11.346], [5.8, 9.061, 17.288], [9.283, 9.824, 16.108], [4.021, 5.306, 17.183], [8.674, 3.834, 19.119]]}, "structure_after_r2SCAN": {"cell_angstrom": [10.5, 10.5, 29.0], "elements": "O O O O Si O Si O O O O O Si O O Si Si Si O Si Si O O O Si O Si O O Si O O O Si O O O O O Si Si O O Si O O O O O Si Si O O O O O O Si Si O Si O O O Si Si O O Si O O Si O O Hf Hf O O O O O O O O O Hf Hf O Hf O Hf Hf Hf Hf O O Hf O Hf O O O O O O O O Hf Hf O Hf Hf Hf O O O Hf O O O O O O Hf O Hf O O O O O O Hf Hf O O O Hf O O O O Hf Hf O O V O O O O B V V O B O O B O O V O O B O O O", "tags": "101100001101111010111001000011101101111100010001011101000000111001010010112112121122211212111222212212111212222211222221211211111212212111122212111111111111111111111111", "positions_angstrom": [[2.276, 6.854, 10.231], [8.443, 6.073, 7.631], [6.015, 4.955, 12.02], [5.484, 10.414, 11.857], [9.724, 2.888, 8.113], [2.887, 0.908, 7.817], [4.263, 3.494, 6.785], [10.034, 6.24, 5.621], [0.729, 9.342, 9.938], [5.325, 2.448, 12.486], [4.219, 4.968, 6.118], [7.049, 7.363, 11.733], [3.516, 1.815, 9.045], [7.65, 5.463, 9.982], [10.085, 6.493, 10.011], [7.697, 0.242, 5.642], [2.519, 3.769, 10.972], [8.454, 5.959, 5.998], [7.207, 1.498, 10.745], [5.885, 3.816, 13.129], [6.464, 6.098, 10.927], [3.634, 6.554, 7.98], [2.22, 6.694, 5.816], [1.13, 9.814, 12.51], [1.938, 1.7, 6.731], [7.77, 4.581, 5.408], [6.352, 8.117, 5.902], [4.83, 7.526, 5.758], [9.009, 3.071, 11.729], [6.027, 0.438, 10.44], [1.109, 4.542, 10.874], [3.028, 2.708, 6.029], [8.906, 8.792, 8.768], [9.029, 5.625, 9.094], [8.655, 2.882, 6.925], [9.246, 1.915, 9.266], [4.916, 4.052, 14.473], [6.346, 3.782, 18.186], [2.548, 2.287, 10.283], [8.789, 1.762, 10.784], [7.491, 9.409, 8.285], [9.236, 10.458, 5.199], [0.541, 7.594, 7.716], [10.516, 9.71, 11.364], [6.641, 9.567, 5.17], [3.904, 3.24, 8.377], [10.012, 4.357, 8.747], [6.656, 9.732, 9.607], [6.643, 8.289, 7.485], [3.665, 6.224, 9.602], [0.93, 6.162, 10.891], [3.565, 0.677, 13.449], [7.672, 0.173, 7.276], [9.421, 8.57, 11.586], [0.144, 10.117, 7.484], [0.609, 8.67, 5.315], [5.844, 3.1, 6.614], [0.024, 8.908, 8.564], [0.727, 7.261, 6.116], [7.322, 1.73, 5.09], [8.311, 7.92, 12.554], [3.607, 4.726, 10.259], [5.163, 6.65, 10.11], [1.306, 0.767, 5.559], [0.179, 10.134, 5.853], [5.118, 0.92, 13.074], [0.671, 2.4, 7.532], [9.069, 6.661, 13.259], [3.73, 6.478, 6.382], [7.495, 7.1, 5.356], [4.821, 1.077, 9.594], [7.357, 3.101, 5.997], [10.647, 5.906, 20.209], [6.958, 9.138, 16.19], [7.989, 7.445, 23.458], [0.652, 4.116, 19.472], [3.029, 1.217, 19.102], [9.137, 2.196, 23.885], [3.382, 8.466, 13.242], [9.463, 3.947, 22.072], [2.041, 7.375, 17.228], [0.672, 10.351, 17.799], [3.886, 5.692, 23.883], [1.489, 3.943, 21.88], [1.45, 9.195, 23.838], [1.332, 0.489, 19.69], [6.902, 10.648, 19.796], [9.138, 9.194, 23.886], [7.298, 3.523, 19.871], [6.737, 3.948, 21.873], [0.681, 8.443, 16.241], [6.355, 3.427, 16.191], [2.395, 5.511, 17.057], [7.989, 3.946, 23.459], [3.892, 9.199, 23.882], [6.696, 9.197, 23.827], [5.328, 9.198, 22.352], [8.616, 3.682, 16.473], [10.58, 9.196, 22.363], [3.892, 2.196, 23.881], [6.084, 10.401, 18.01], [4.208, 3.946, 22.064], [4.71, 2.508, 16.79], [5.477, 9.173, 20.311], [10.812, 9.228, 20.213], [4.213, 7.446, 22.072], [10.193, 3.958, 14.054], [5.328, 2.198, 22.352], [7.992, 0.444, 23.459], [1.448, 2.197, 23.84], [10.58, 2.197, 22.364], [2.742, 3.944, 23.462], [4.21, 2.732, 18.644], [8.024, 6.387, 19.156], [9.461, 7.449, 22.067], [6.692, 5.697, 23.83], [2.742, 7.446, 23.463], [6.739, 7.444, 21.871], [1.491, 7.449, 21.878], [5.542, 5.702, 20.257], [4.212, 0.448, 22.065], [10.926, 2.176, 20.124], [7.119, 5.668, 16.362], [2.746, 0.445, 23.464], [2.504, 2.611, 15.121], [6.346, 7.397, 19.788], [5.204, 7.17, 15.039], [8.059, 1.757, 19.749], [5.516, 2.211, 20.164], [1.444, 5.7, 23.831], [5.75, 7.994, 17.803], [9.134, 5.698, 23.882], [5.326, 5.695, 22.354], [7.799, 10.457, 14.939], [6.696, 2.199, 23.826], [6.102, 0.787, 14.323], [9.827, 7.405, 17.631], [9.66, 7.7, 19.6], [1.957, 9.585, 15.239], [9.465, 0.446, 22.073], [1.49, 0.445, 21.883], [6.74, 0.445, 21.873], [8.933, 5.437, 17.534], [10.576, 5.699, 22.358], [7.579, 1.68, 16.368], [9.036, 1.51, 14.083], [3.033, 3.845, 14.302], [2.81, 3.664, 12.574], [0.305, 7.268, 14.724], [7.935, 9.078, 13.592], [0.473, 4.924, 17.564], [10.428, 6.81, 13.487], [5.659, 6.675, 16.458], [8.981, 3.088, 13.501], [0.819, 6.621, 12.454], [10.226, 0.406, 16.976], [7.26, 3.645, 14.024], [2.648, 4.112, 18.693], [8.755, 2.339, 16.656], [9.899, 1.737, 17.093], [2.399, 5.226, 15.097], [2.529, 9.734, 13.606], [8.042, 8.96, 19.725], [9.707, 0.596, 11.366], [6.251, 9.267, 17.311], [9.656, 10.052, 16.067], [4.47, 5.574, 17.052], [9.111, 4.088, 19.056]]}, "run_times": ["melt and quench of 2 cells with the learned potential PET-MAD, 64 runs (168 atoms): 3,073 to 8,856 s each on 4 vCPUs (AMD EPYC, Intel Xeon).", "r²SCAN relaxation, 128 runs (168 atoms): 133 to 904 s each on 16 vCPUs (AMD EPYC, Intel Xeon).", "HSE06 single point, 4 runs (168 atoms): 426 to 1,150 s each on 16 vCPUs (AMD EPYC, Intel Xeon)."]}